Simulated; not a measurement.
{"film": "Al3Ti", "face": "Al₃Ti(110)", "precursor": "TiCl4", "co_reactants": ["AlH3(N(CH3)3)"], "about": "A calculated cycle of thermal atomic layer deposition (ALD), in growth on one face of the film itself, so it says nothing of nucleation on another material. Its values are calculated, and use a measurement only where they say so. The precursor and the process may never have been tried, and volatility wasn't calculated. * marks an adsorbed species, (g) a gas and (s) a solid. Formulas show which atoms are joined, and no multiple bonds.", "caveat": "In rev-vdW-DF2's tests of this slab with Cl, CO and an adatom, a finer k-mesh than the energies' moved an energy of adsorption by up to 0.03 eV (1.9%), a wider cell (where the site was the same) by 0.007 eV (0.5%), and more held layers by 0.07 eV (4.5%), where the percentages are of those energies' mean size.", "series": ["Thermal ALD on Al₃Ti(110) with AlH3(N(CH3)3), in which the metal's precursor changes", "Thermal ALD on Al₃Ti(110) from TiCl4, in which the co-reactant changes", "Thermal ALD from TiCl4 and AlH3(N(CH3)3), in which the film or its face changes"], "conditions": "TiCl4 at 10 Pa for 2 s, then AlH3(N(CH3)3) at 100 Pa for 10 s, each followed by 5 s in vacuum.", "method": {"slab": "The slab was cut from the crystal at rev-vdW-DF2's lattice (a = 3.833, c = 8.610 Å), and is 8.1 Å thick, with its lowest 57% of atoms held and Al outermost. In rev-vdW-DF2 it had the lowest surface energy of 23 endings of 9 low-index faces that aren't polar, each in its smallest cell, at chemical potentials midway between those of the film's equilibria with its two neighbouring solids.", "dft": "Plane-wave PAW DFT in our DFT code. Each adsorbed fragment and each step was calculated alone on a slab about 11 to 14 Å wide. Learned potentials proposed poses and paths, and rev-vdW-DF2 gave the structures and the adsorbates' harmonic vibrations. r²SCAN+rVV10, optB88-vdW and RPBE are single points on those. optB88-vdW is close kin to rev-vdW-DF2, so their agreement shows little. RPBE has no dispersion, and can leave a molecule unbound on those structures, which acts as a false barrier to its landing, so its kinetics means little for bulky precursors.", "network": "The steps were listed by rule: the loss of each ligand, the scissions of small fragments, chosen transfers of H and of ligands, and the ways to volatile products. A step outside that list may be faster. A metal complex or silane that any of our cycles doses is taken only in the pose in which it lands, even where a step makes it on the face. Some have a form that is lower by 0.2 to about 2 eV, so such a step can be far too slow. A larger ligand breaks down only by the one or two routes that a rough search with the learned potential PET-MAD found easiest, and takes H in one order. That choice matters: for one Ru precursor, adding other cycles' carbon fragments cut the growth 7 to 600 times, and the precursor's own deposition thousands of times. The co-reactant by itself runs on all this cycle's steps, which depend on the precursor's ligands, so its own deposit, and whether growth counts as self-limited, can differ greatly between cycles on one face.", "rates": "Harmonic transition-state theory, on the adsorbates' own modes less a saddle's lowest, with those under 50 cm⁻¹ raised to that, and ideal gases with their full entropy. There's no tunnelling, and equivalent paths count once. Diffusion and a molecule's landing in its adsorbed state are assumed to have no barrier. An atom joins or leaves a solid, with no barrier, as a bare adatom. On a flat face a lone one usually lies well above the solid, so the last ligand may leave more easily at a real step or island. A metal atom can also do so with one of the face's O, as at a kink, and in a further run with one halogen. Either can give etching, which may or may not be real. Where DFT's layers of a compound film's own elements, or of Al or Zn, gather into islands, atoms also pass straight between those and the solids, which can speed etching as well as growth, though a step's values are a lone adatom's. Other atoms first have to leave theirs.", "simulation": "Our own mean-field rate equations, with 15 sites a nm² and nothing fitted to measurements, ran from the clean face for up to 100 cycles. Residues can go on building up for thousands, so even a growth that isn't marked as still changing may later fall, or stop. By-products never return, one with a metal, Si or B but no C or H leaves no faster than its vapour pressure in that functional allows (where it isn't also a reactant, and the calculated solids and 100 Pa of O2 can make it up; RPBE's is often many powers of ten above the others', and can give false etching), and the face keeps its structure. In a cycle, residues stay on top and block the face, and a solid that their chemical potentials favour is only noted. The precursor was also run by itself, on the steps that all its cycles on this face share, and once more with its metal's carbides, nitrides, oxides and phosphides free to grow and one atomic layer of the film within reach. Any carbon of its own can also become graphite, with no barrier, in a third such run, and in no other. In those three its own O, and its N except on a nitride, are crowded as its other fragments are. No other solid has a surface of its own, so the model can miss the growth of an oxide that ends a real window. The cycles ended sooner only where they repeated exactly, or were very slow to integrate. Any others are marked as still changing if their deposit varied by over 5% plus 0.005 atoms a nm² in the last 30, unless they swing. A swing's mean can depend on the time steps. The metal and each calculated compound of the film's two elements can grow, with no barrier to nucleation or to mixing, though a bare metal atom reaches a compound only through its pure solid, and one atomic layer of the earlier film can react in each cycle, or in the whole of a reactant's run by itself. Many windows rest on that depth. Bare foreign adatoms that are under 1e-20 a site name no solid, unless the face also holds islands of them, or bare carbon chains.", "crowding": "A fragment's binding weakens as in DFT's layers of it, or of one with the same two or more atoms other than H, and steeply beyond the densest, which a small cell can make too sharp for a large ligand. Any other, and NH3, is raised by the layer's spreading pressure times its van der Waals footprint, and if it's volatile by at most its binding. Any attraction in DFT's layers is left out, unless single atoms gather into islands. A gas with a calculated vapour pressure counts as volatile above 1e-4 Pa, a sharp switch that can itself start or stop the growth. Only this cycle's own layers lend their curves, so another cycle on this face may crowd the same fragment differently. A molecule that may lie on top of the layer takes almost no room, so one that evaporates slowly can pile up past a layer. A metal complex's saddle is raised as its reactants are, and any other by the mean of its two sides. There are no hydrogen bonds between unlike species, so NH3 and H2O are hindered too much. In 5678 of our rev-vdW-DF2 calculations of a fragment or a saddle in a layer of another, made after this rule was chosen, the mean rise was 0.52 eV, and 0.80 eV by this rule, whose mean error was 0.50 eV (77% of the rises' mean size). 40% of those layers were of O, CO, Cl or F, and 75% on pure metals. A full layer can jam, since a step's products need their whole size in it, which can give a false lack of growth. Growth can be very sensitive to those sizes: making one residue 7% smaller cut one cycle's a hundredfold, and giving fragments that differ only in H their own sizes, in place of one, moved some onsets by over 200 K, in several functionals alike. The model also assumes that H crowds only H, that bare metal atoms crowd only each other, that a co-reactant's own O, N, halogen, Si, B, Al or Zn species crowd only each other (but for O beside a halide or oxide precursor), and that all the rest crowd each other. In DFT's layers those groups do crowd each other. The assumption stands in for a real layer's defects and for reactions on top of it, so the groups' amounts can add up to more than a real face holds. One further run has a single group. Where a layer was calculated in two cells, and its lone fragment binds more strongly in the wider one than in the narrower, that gain is left out, as is any smaller repulsion. Once off its Al, the alane's amine is crowded with the precursor's residues, on its own layer's curve, but is raised by at most its binding."}, "checks_against_measurements": ["This model missed our pass mark against published processes (70% of each outcome right, and temperatures within 50 K, better than guessing their median and 75% in order). So did an earlier version, whose cases guided its changes. It ran at its own doses, on flat faces, and is fitted to no case, but wasn't built blind to any. Growth counted, self-limited or not, at any temperature that the paper tried, unless one foreign solid stayed favoured. The figures are rev-vdW-DF2's. Its new cases are too few for a pass. Of 6 processes that grew the metal, it grew it in 3, but all of those are just old cases with one more dose. In 6 that grew an oxide or a nitride, it grew no metal, but nothing else either. For 7 precursors, its temperatures of decomposition were a mean 219 K from the published ones (42% of the absolute temperature; +162 K with its sign), or 120 K (23%; +40 K) if their carbon can become graphite, against 85 K for guessing their median. Many of the published ones are only upper bounds, and one is disputed. On the old cases, which are no test of the changes, it grew the metal in 19 of the 24 that did (RPBE in 4, and rev-vdW-DF2 in 2 if every adsorbate crowds every other), and wrongly in 3 of the 11 that didn't. It was off by 78 K (16%; +58 K) in 18 lowest reported temperatures of growth, against 47 K for guessing, and by 267 K (50%; +255 K) in 8 of decomposition, or 126 K (24%; +37 K) with graphite, against 86 K. Temperatures outside 50 to 650 °C count as those ends, and without graphite 9 of the 15 precursors didn't decompose below 650 °C. Most of the processes that grew the metal burn the ligands of Ru, Rh or Ir, and none confirms the model's growth from a chloride, or of a silicide or an aluminide.", "Against the tabulated enthalpies of 26 whole reactions of 12 precursors (halides, carbonyls and RuO₄), for each molecule of precursor, the mean absolute error was 1.57 eV (47% of the mean size) in rev-vdW-DF2, 1.59 (47%) in r²SCAN+rVV10, 1.94 (57%) in optB88-vdW and 1.76 (52%) in RPBE. Every one was too far uphill in every method, so the methods' spread doesn't show this error. VASP repeated three of them in all but RPBE, and was a further 0.05 to 0.36 eV uphill (2% to 13% of the error). In rev-vdW-DF2, 93 differences between them of over 0.3 eV (5.1 on average) were 15% off, and 95% had the right sign. So rev-vdW-DF2 missed our pass mark (0.5 eV and 15%). For 3 that burn two precursors' ligands, the mean absolute error was 5.53 eV (8.9% of the mean size) in rev-vdW-DF2, 4.46 (7.1%) in r²SCAN+rVV10, 5.67 (9.1%) in optB88-vdW and 4.88 (7.8%) in RPBE. So rev-vdW-DF2 missed our pass mark (the same).", "Against 15 barriers of small molecules on Ru, Rh, Ir and NiAl, derived from measurements (three are those of functionals that match molecular beams, one of them RPBE), the mean absolute error was 0.41 eV (46% of the mean size) in rev-vdW-DF2, 0.50 (55%) in r²SCAN+rVV10, 0.35 (39%) in optB88-vdW and 0.16 (18%) in RPBE. On average rev-vdW-DF2 put the 7 from the gas 0.56 eV (77%) too low, the 5 splittings on the surface 0.29 eV (31%) too low and the 3 recombinations 0.28 eV (22%) too high. In rev-vdW-DF2, 29 differences between them of over 0.2 eV (0.87 on average) were 58% off, and 86% had the right sign. So rev-vdW-DF2 missed our pass mark (0.2 eV and 25%, with differences under 50% off and 85% right in sign). RPBE met it. Trends between faces are barely tested. No measured case had a halogen, a precursor or a large ligand, or was on Mo or a silicide.", "Against 9 binding energies of H, O and small molecules on Ru, Rh and Ir, derived from measurements, the mean absolute error was 0.33 eV (29% of the mean size) in rev-vdW-DF2, 0.49 (43%) in r²SCAN+rVV10, 0.33 (29%) in optB88-vdW and 0.29 (25%) in RPBE. In rev-vdW-DF2, all of them were too strong. RPBE's error is mostly that of NH₃ and two alkanes, which it binds too weakly or not at all. In rev-vdW-DF2, 7 differences between them of over 0.2 eV (0.61 on average) were 25% off, and 100% had the right sign. So rev-vdW-DF2 missed our pass mark (0.2 eV and 25%, with differences under 50% off and 85% right in sign). Trends between faces are barely tested. No measured case had a halogen, a precursor or a large ligand, or was on Mo or a compound."], "this_network": {"fragments": 66, "steps": {"with a saddle": 105, "dropped, since a fragment of theirs falls apart by itself": 1}, "layers": 16}, "how_steps_are_given": "Each functional's list is the reaction energy and the barrier (electronic, in eV), and log10 of the rate constant per second at 200, 300 and 400 °C. All are for the bare face, and count from reactants that lie apart, so crowding changes them. A rate is the constant times each reactant's coverage, and a landing's is for one site at its dose's pressure. The bonds and the prefactor are rev-vdW-DF2's, and the prefactor goes with the electronic barrier at 300 °C. The lists of fastest steps rank only scissions, chosen transfers and desorption, and not additions or most other reverse steps, which may be faster.", "cycle": {"simulation": "rev-vdW-DF2's at 125 °C", "outcome": "the cycles deposit an excess of the co-reactant's metal, off the film's composition; the co-reactant by itself, from the clean face, goes on depositing its own metal", "its last cycle's balance for each Ti atom, to two figures, without traces but with side reactions, which an endless supply of gas can make huge": "3.4e+06 AlH3(N(CH3)3)(g) + TiCl4(g) → Al3Ti(s) + 3.4e+06 Al(s) + 0.72 AlHCl2(g) + 2.5 AlH2Cl(g) + 0.44 AlH3(g) + 3.4e+06 N(CH3)3(g) + 5.1e+06 H2(g)", "route": "One closed route along that cycle's net flows, for one unit of Al3Ti. Others run beside it, so its net reaction needn't be the balance.", "net": {"reaction": "7 AlH3(N(CH3)3)(g) + TiCl4(g) → Al3Ti(s) + 4 AlH2Cl(g) + 7 N(CH3)3(g) + 13/2 H2(g)", "electronic energy, and free energy at 200, 300 and 400 °C with each gas at 1 bar, in eV": {"rev-vdW-DF2": [2.6, -3.93, -5.16, -6.4], "r²SCAN+rVV10": [3.11, -3.41, -4.64, -5.88], "optB88-vdW": [3.47, -3.05, -4.29, -5.52], "RPBE": [0.84, -5.68, -6.92, -8.15]}, "agreement": "The functionals agree on the sign at 300 °C, where they differ by up to 2.63 eV, or 50% of its mean size.", "by_other_methods": {"about": "Enthalpy at 298 K, partly from measurement. The gases and the solid's free atoms are in each method, in Gaussians, with rev-vdW-DF2's vibrations. The atoms condense by their elements' measured enthalpies of sublimation (CRC Handbook, 2000), and a compound forms from its elements in rev-vdW-DF2. It has no spin–orbit coupling, whose lowering of a heavy atom would put deposition further downhill. No rate or simulation uses it. Against the tabulated enthalpies of 12 reductions of gaseous halides and oxides by H₂, the mean absolute error was 0.46 eV (20% of the mean size) in ωB97M-V, 0.55 (23%) in ωB97M(2) and 0.35 (15%) in CCSD(T). So ωB97M-V missed our pass mark (0.5 eV and 15%). On the 26 reactions by which the slabs' methods were checked, the mean absolute error was 0.72 eV (21% of the mean size) in ωB97M-V, 0.85 (25%) in ωB97M(2) and 0.32 (9.4%) in CCSD(T). On the 3 that burn ligands, the mean absolute error was 1.68 eV (2.7% of the mean size) in ωB97M-V, 1.68 (2.7%) in ωB97M(2) and 0.32 (2.1%) in CCSD(T) (on the 1 that gave a value). No scored case had Rh or Ir.", "enthalpy_at_25_°C_eV": {"CCSD(T)": 2.42, "ωB97M-V": 2.01, "ωB97M(2)": 2.54}}}, "doses": [{"dose": "TiCl4", "sum": "TiCl4(g) + 5 Al* → Al3Ti(s) + 2 AlCl2*", "steps": [{"step": "TiCl4(g) → TiCl4*", "rev-vdW-DF2": [-2.34, 0.0, 3.8, 3.7, 3.7], "r²SCAN+rVV10": [-2.47, 0.0, 3.8, 3.7, 3.7], "optB88-vdW": [-2.37, 0.0, 3.8, 3.7, 3.7], "RPBE": [-1.07, 0.0, 3.8, 3.7, 3.7]}, {"step": "TiCl4* → TiCl3* + Cl*", "rev-vdW-DF2": [0.41, 0.56, 7.5, 8.5, 9.2], "r²SCAN+rVV10": [0.31, 0.51, 8.0, 9.0, 9.6], "optB88-vdW": [0.4, 0.54, 7.7, 8.7, 9.4], "RPBE": [0.24, 0.4, 9.2, 9.9, 10.4], "bonds_at_the_saddle": "Ti–Cl 4.12 Å", "log10_prefactor": 13.5}, {"step": "TiCl3* → TiCl2* + Cl*", "rev-vdW-DF2": [0.28, 0.37, 9.0, 9.6, 10.1], "r²SCAN+rVV10": [0.3, 0.37, 8.9, 9.6, 10.1], "optB88-vdW": [0.28, 0.36, 9.1, 9.7, 10.2], "RPBE": [0.18, 0.3, 9.6, 10.2, 10.6], "bonds_at_the_saddle": "Ti–Cl 3.31 Å", "log10_prefactor": 12.9}, {"step": "TiCl2* → TiCl* + Cl*", "rev-vdW-DF2": [0.64, 0.84, 4.1, 5.6, 6.7], "r²SCAN+rVV10": [0.57, 0.79, 4.5, 6.0, 7.0], "optB88-vdW": [0.64, 0.84, 4.1, 5.6, 6.7], "RPBE": [0.4, 0.66, 5.9, 7.2, 8.0], "bonds_at_the_saddle": "Ti–Cl 3.15 Å", "log10_prefactor": 13.0}, {"step": "TiCl* → Ti* + Cl*", "rev-vdW-DF2": [0.92, 0.99, 1.9, 3.7, 5.0], "r²SCAN+rVV10": [1.03, 1.12, 0.5, 2.6, 4.0], "optB88-vdW": [0.92, 0.97, 2.1, 3.9, 5.2], "RPBE": [1.07, 1.11, 0.6, 2.7, 4.1], "bonds_at_the_saddle": "Ti–Cl 3.93 Å", "log10_prefactor": 12.4}, {"step": "Al* + Cl* → AlCl*", "times": "2", "rev-vdW-DF2": [-0.28, 0.4, 8.4, 9.2, 9.7], "r²SCAN+rVV10": [-0.35, 0.49, 7.5, 8.4, 9.0], "optB88-vdW": [-0.28, 0.39, 8.5, 9.2, 9.7], "RPBE": [-0.33, 0.39, 8.5, 9.2, 9.7], "bonds_at_the_saddle": "Al–Cl 2.77 Å", "log10_prefactor": 12.7}, {"step": "AlCl* + Cl* → AlCl2*", "times": "2", "rev-vdW-DF2": [-0.34, 0.02, 12.2, 12.2, 12.2], "r²SCAN+rVV10": [-0.35, 0.05, 11.9, 12.0, 12.0], "optB88-vdW": [-0.34, 0.02, 12.2, 12.2, 12.3], "RPBE": [-0.27, 0.07, 11.7, 11.8, 11.9], "bonds_at_the_saddle": "Al–Cl 3.19 Å", "log10_prefactor": 12.4}, {"step": "Ti* → Ti(s)", "reaction_energy_eV": {"rev-vdW-DF2": -0.8, "r²SCAN+rVV10": -0.58, "optB88-vdW": -0.79, "RPBE": -0.67}}, {"step": "1/3 Ti(s) + Al* → 1/3 Al3Ti(s)", "times": "3", "reaction_energy_eV": {"rev-vdW-DF2": -0.56, "r²SCAN+rVV10": -0.66, "optB88-vdW": -0.54, "RPBE": -0.55}}]}, {"dose": "AlH3(N(CH3)3)", "sum": "7 AlH3(N(CH3)3)(g) + 2 AlCl2* → 4 AlH2Cl(g) + 5 Al* + 7 N(CH3)3(g) + 13/2 H2(g)", "steps": [{"step": "AlH3(N(CH3)3)(g) → AlH3(N(CH3)3)*", "times": "7", "rev-vdW-DF2": [-1.46, 0.0, 4.9, 4.9, 4.9], "r²SCAN+rVV10": [-1.67, 0.0, 4.9, 4.9, 4.9], "optB88-vdW": [-1.39, 0.0, 4.9, 4.9, 4.9], "RPBE": [-0.62, 0.0, 4.9, 4.9, 4.7]}, {"step": "AlH3(N(CH3)3)* → AlH2(N(CH3)3)* + H*", "times": "7", "rev-vdW-DF2": [-0.16, 0.06, 13.0, 13.0, 13.1], "r²SCAN+rVV10": [-0.19, 0.06, 13.0, 13.0, 13.1], "optB88-vdW": [-0.12, 0.11, 12.3, 12.5, 12.6], "RPBE": [-0.11, 0.15, 11.9, 12.1, 12.3], "bonds_at_the_saddle": "Al–H 2.17 Å", "log10_prefactor": 13.5}, {"step": "AlH2(N(CH3)3)* → AlH(N(CH3)3)* + H*", "times": "3", "rev-vdW-DF2": [0.18, 0.42, 9.3, 10.0, 10.5], "r²SCAN+rVV10": [0.2, 0.48, 8.5, 9.4, 10.0], "optB88-vdW": [0.22, 0.46, 8.8, 9.6, 10.2], "RPBE": [0.23, 0.51, 8.3, 9.2, 9.8], "bonds_at_the_saddle": "Al–H 2.09 Å", "log10_prefactor": 13.6}, {"step": "AlH2(N(CH3)3)* → AlH2* + N(CH3)3*", "times": "4", "rev-vdW-DF2": [0.1, 0.59, 7.3, 8.4, 9.1], "r²SCAN+rVV10": [0.18, 0.73, 5.8, 7.1, 8.1], "optB88-vdW": [0.07, 0.55, 7.8, 8.8, 9.5], "RPBE": [0.12, 0.49, 8.4, 9.3, 9.9], "bonds_at_the_saddle": "Al–N 3.05 Å", "log10_prefactor": 13.6}, {"step": "AlH(N(CH3)3)* → Al(N(CH3)3)* + H*", "times": "3", "rev-vdW-DF2": [0.15, 0.51, 7.4, 8.3, 9.0], "r²SCAN+rVV10": [0.1, 0.58, 6.6, 7.7, 8.5], "optB88-vdW": [0.19, 0.49, 7.6, 8.5, 9.1], "RPBE": [0.11, 0.5, 7.5, 8.4, 9.1], "bonds_at_the_saddle": "Al–H 3.40 Å", "log10_prefactor": 12.8}, {"step": "Al(N(CH3)3)* → Al* + N(CH3)3*", "times": "3", "rev-vdW-DF2": [-0.16, 0.51, 8.4, 9.3, 9.9], "r²SCAN+rVV10": [-0.02, 0.73, 6.1, 7.4, 8.3], "optB88-vdW": [-0.18, 0.48, 8.7, 9.6, 10.1], "RPBE": [-0.02, 0.36, 9.9, 10.6, 11.0], "bonds_at_the_saddle": "Al–N 3.14 Å", "log10_prefactor": 13.8}, {"step": "N(CH3)3* → N(CH3)3(g)", "times": "7", "rev-vdW-DF2": [1.04, 1.04, 6.6, 8.3, 9.4], "r²SCAN+rVV10": [1.13, 1.13, 5.7, 7.5, 8.8], "optB88-vdW": [1.1, 1.1, 6.0, 7.8, 9.0], "RPBE": [0.27, 0.27, 13.0, 13.1, 13.1], "log10_prefactor": 17.4}, {"step": "AlCl2* → AlCl* + Cl*", "times": "2", "rev-vdW-DF2": [0.34, 0.36, 8.8, 9.5, 10.0], "r²SCAN+rVV10": [0.35, 0.4, 8.5, 9.2, 9.7], "optB88-vdW": [0.34, 0.36, 8.9, 9.5, 10.0], "RPBE": [0.27, 0.33, 9.1, 9.8, 10.2], "bonds_at_the_saddle": "Al–Cl 3.19 Å", "log10_prefactor": 12.7}, {"step": "AlCl* → Al* + Cl*", "times": "2", "rev-vdW-DF2": [0.28, 0.68, 5.3, 6.5, 7.4], "r²SCAN+rVV10": [0.35, 0.83, 3.6, 5.2, 6.3], "optB88-vdW": [0.28, 0.67, 5.4, 6.6, 7.5], "RPBE": [0.33, 0.73, 4.8, 6.1, 7.1], "bonds_at_the_saddle": "Al–Cl 2.77 Å", "log10_prefactor": 12.5}, {"step": "AlH2* + Cl* → AlH2Cl*", "times": "4", "rev-vdW-DF2": [-0.3, 0.0, 12.3, 12.3, 12.3], "r²SCAN+rVV10": [-0.37, 0.03, 12.1, 12.1, 12.1], "optB88-vdW": [-0.31, 0.0, 12.3, 12.3, 12.3], "RPBE": [-0.34, 0.04, 11.9, 12.0, 12.0], "bonds_at_the_saddle": "Al–Cl 3.03 Å", "log10_prefactor": 12.3}, {"step": "AlH2Cl* → AlH2Cl(g)", "times": "4", "rev-vdW-DF2": [1.89, 1.89, -2.4, 0.9, 3.3], "r²SCAN+rVV10": [2.14, 2.14, -5.1, -1.3, 1.4], "optB88-vdW": [1.84, 1.84, -1.8, 1.4, 3.7], "RPBE": [1.42, 1.42, 2.6, 5.0, 6.8], "log10_prefactor": 17.6}, {"step": "2 H* → H2*", "times": "13/2", "note": "Its top is the highest of several saddles.", "rev-vdW-DF2": [0.25, 0.7, 6.2, 7.6, 8.6], "r²SCAN+rVV10": [0.32, 0.78, 5.4, 7.0, 8.1], "optB88-vdW": [0.21, 0.68, 6.4, 7.8, 8.8], "RPBE": [-0.02, 0.54, 7.9, 9.1, 9.9], "bonds_at_the_saddle": "H–H 0.78 Å", "log10_prefactor": 13.8}, {"step": "H2* → H2(g)", "times": "13/2", "rev-vdW-DF2": [0.05, 0.05, 11.3, 11.2, 11.1], "r²SCAN+rVV10": [0.05, 0.05, 11.3, 11.2, 11.2], "optB88-vdW": [0.06, 0.06, 11.1, 11.1, 11.0], "RPBE": [-0.01, 0.0, 11.9, 11.8, 11.6], "log10_prefactor": 11.7}]}]}, "competing_reactions": {"fastest_steps_of_each_reactant_and_ligand": {"TiCl4*": [{"step": "TiCl4* + AlH2* → TiCl3* + AlH2Cl*", "rev-vdW-DF2": [0.11, 0.38, 9.0, 9.7, 10.2], "r²SCAN+rVV10": [-0.05, 0.3, 9.9, 10.5, 10.9], "optB88-vdW": [0.1, 0.38, 9.1, 9.8, 10.3], "RPBE": [-0.1, 0.34, 9.5, 10.1, 10.6], "bonds_at_the_saddle": "Ti–Cl 3.79 Å, Cl–Al 2.26 Å", "log10_prefactor": 13.1}, {"step": "TiCl4* → TiCl3* + Cl*", "values": "as above"}, {"step": "TiCl4* + AlH3* → AlH3Cl* + TiCl3*", "rev-vdW-DF2": [0.26, 0.63, 6.2, 7.3, 8.0], "r²SCAN+rVV10": [0.12, 0.66, 5.8, 7.0, 7.8], "optB88-vdW": [0.29, 0.66, 5.8, 7.0, 7.8], "RPBE": [0.14, 0.67, 5.7, 6.9, 7.7], "bonds_at_the_saddle": "Ti–Cl 3.16 Å, Cl–Al 2.49 Å", "log10_prefactor": 12.8}, {"step": "TiCl4* → TiCl4(g)", "rev-vdW-DF2": [2.34, 2.34, -6.8, -2.7, 0.2], "r²SCAN+rVV10": [2.47, 2.47, -8.2, -3.8, -0.7], "optB88-vdW": [2.37, 2.37, -7.2, -3.0, 0.0], "RPBE": [1.07, 1.07, 6.7, 8.5, 9.7], "log10_prefactor": 17.9}], "AlH3(N(CH3)3)*": [{"step": "AlH3(N(CH3)3)* → AlH2(N(CH3)3)* + H*", "values": "as above"}, {"step": "AlH3(N(CH3)3)* → AlH3* + N(CH3)3*", "rev-vdW-DF2": [-0.12, 0.57, 7.4, 8.5, 9.2], "r²SCAN+rVV10": [-0.08, 0.7, 6.1, 7.3, 8.2], "optB88-vdW": [-0.14, 0.54, 7.7, 8.7, 9.4], "RPBE": [-0.12, 0.46, 8.6, 9.4, 10.0], "bonds_at_the_saddle": "Al–N 2.77 Å", "log10_prefactor": 13.5}, {"step": "AlH3(N(CH3)3)* → AlH3(N(CH3)3)(g)", "rev-vdW-DF2": [1.46, 1.46, 2.7, 5.3, 7.1], "r²SCAN+rVV10": [1.67, 1.67, 0.4, 3.4, 5.5], "optB88-vdW": [1.39, 1.39, 3.5, 6.0, 7.7], "RPBE": [0.62, 0.62, 11.6, 12.6, 13.1], "log10_prefactor": 18.1}], "N(CH3)3*": [{"step": "N(CH3)3* → N(CH3)3(g)", "values": "as above"}, {"step": "N(CH3)3* → CH3N(CH2)CH3* + H*", "rev-vdW-DF2": [0.29, 1.57, -2.2, 0.4, 2.3], "r²SCAN+rVV10": [0.31, 1.63, -2.8, -0.1, 1.8], "optB88-vdW": [0.28, 1.63, -2.8, -0.1, 1.9], "RPBE": [0.49, 1.72, -3.8, -0.9, 1.2], "bonds_at_the_saddle": "C–H 1.52 Å", "log10_prefactor": 14.2}]}, "the_precursor_alone": {"about": "One dose and purge of the precursor on the clean face at 400 °C, in rev-vdW-DF2's simulation.", "gases_given_off_less_taken_up_per_nm2": {"TiCl3(g)": 53, "TiCl4(g)": -49, "AlCl3(g)": 11, "AlCl(g)": 0.088}, "left_on_each_nm2": {"Cl*": 4.6}, "one_of_its_routes": "1/12 Al3Ti(s) + TiCl4(g) → 1/4 AlCl3(g) + 13/12 TiCl3(g)", "steps": [{"step": "TiCl4(g) → TiCl4*", "values": "as above"}, {"step": "TiCl4* → TiCl3* + Cl*", "values": "as above"}, {"step": "TiCl3* → TiCl3(g)", "times": "13/12", "rev-vdW-DF2": [2.64, 2.64, -9.6, -4.9, -1.6], "r²SCAN+rVV10": [2.69, 2.69, -10.2, -5.4, -2.0], "optB88-vdW": [2.62, 2.62, -9.4, -4.7, -1.5], "RPBE": [1.54, 1.54, 2.1, 4.7, 6.6], "log10_prefactor": 18.3}, {"step": "1/3 Al3Ti(s) → 1/3 Ti(s) + Al*", "times": "1/4", "reaction_energy_eV": {"rev-vdW-DF2": 0.56, "r²SCAN+rVV10": 0.66, "optB88-vdW": 0.54, "RPBE": 0.55}}, {"step": "Ti(s) → Ti*", "times": "1/12", "reaction_energy_eV": {"rev-vdW-DF2": 0.8, "r²SCAN+rVV10": 0.58, "optB88-vdW": 0.79, "RPBE": 0.67}}, {"step": "Al* + Cl* → AlCl*", "times": "1/4", "values": "as above"}, {"step": "AlCl* + Cl* → AlCl2*", "times": "1/4", "values": "as above"}, {"step": "AlCl2* + Cl* → AlCl3*", "times": "1/4", "rev-vdW-DF2": [-0.2, 0.04, 11.8, 11.9, 11.9], "r²SCAN+rVV10": [-0.23, 0.05, 11.6, 11.7, 11.8], "optB88-vdW": [-0.22, 0.03, 11.8, 11.9, 11.9], "RPBE": [-0.14, 0.11, 11.0, 11.2, 11.4], "bonds_at_the_saddle": "Al–Cl 3.10 Å", "log10_prefactor": 12.2}, {"step": "AlCl3* → AlCl3(g)", "times": "1/4", "rev-vdW-DF2": [2.06, 2.06, -4.8, -1.2, 1.4], "r²SCAN+rVV10": [2.14, 2.14, -5.7, -1.9, 0.8], "optB88-vdW": [2.05, 2.05, -4.6, -1.0, 1.5], "RPBE": [1.22, 1.22, 4.2, 6.3, 7.7], "log10_prefactor": 17.0}, {"step": "Ti* + Cl* → TiCl*", "times": "1/12", "rev-vdW-DF2": [-0.92, 0.07, 11.9, 12.0, 12.1], "r²SCAN+rVV10": [-1.03, 0.1, 11.6, 11.7, 11.9], "optB88-vdW": [-0.92, 0.05, 12.1, 12.1, 12.2], "RPBE": [-1.07, 0.04, 12.2, 12.2, 12.3], "bonds_at_the_saddle": "Ti–Cl 3.93 Å", "log10_prefactor": 12.6}, {"step": "TiCl* + Cl* → TiCl2*", "times": "1/12", "rev-vdW-DF2": [-0.64, 0.2, 10.5, 10.9, 11.2], "r²SCAN+rVV10": [-0.57, 0.22, 10.3, 10.7, 11.0], "optB88-vdW": [-0.64, 0.2, 10.6, 10.9, 11.2], "RPBE": [-0.4, 0.26, 9.9, 10.4, 10.7], "bonds_at_the_saddle": "Ti–Cl 3.15 Å", "log10_prefactor": 12.7}, {"step": "TiCl2* + Cl* → TiCl3*", "times": "1/12", "rev-vdW-DF2": [-0.28, 0.08, 11.4, 11.6, 11.7], "r²SCAN+rVV10": [-0.3, 0.08, 11.5, 11.6, 11.7], "optB88-vdW": [-0.28, 0.07, 11.5, 11.7, 11.8], "RPBE": [-0.18, 0.13, 11.0, 11.2, 11.4], "bonds_at_the_saddle": "Ti–Cl 3.31 Å", "log10_prefactor": 12.3}]}, "by_thermodynamics": {"about": "Each reactant's most favourable overall reaction by itself or with the film, whatever its rate, among the calculated solids and this network's gases, by rev-vdW-DF2's free energy at 300 °C.", "TiCl4": "none", "AlH3(N(CH3)3)": {"reaction": "3 Al3Ti(s) + AlH3(N(CH3)3)(g) → AlN(s) + 3 TiC(s) + 9 Al(s) + 6 H2(g)", "electronic energy, and free energy at 200, 300 and 400 °C with each gas at 1 bar, in eV": {"rev-vdW-DF2": [-2.67, -6.53, -7.11, -7.7], "r²SCAN+rVV10": [-2.65, -6.51, -7.09, -7.68], "optB88-vdW": [-2.82, -6.68, -7.26, -7.85], "RPBE": [-1.25, -5.11, -5.69, -6.28]}, "agreement": "The functionals agree on the sign at 300 °C, where they differ by up to 1.57 eV, or 23% of its mean size."}}, "decomposition_in_the_gas": {"method": "Single points in Gaussian bases in our DFT code, on PBE0-D3(BJ) structures, for the single steps that a search with the learned potential OrbMol-v2 found likeliest. Saddles have transition-state theory's rates, and bonds that break without one a ceiling, from rejoining at every collision. The rates are for 10 Pa of the vapour in 100 Pa of N2, and are forward ones alone, so less is lost where the products rejoin. Surfaces, chains and routes of several steps aren't counted, and can be far faster. Against 5 measured rates of silanes' and aluminium alkyls' eliminations at high pressure, the rates were off by a mean factor of 18.1 in ωB97M-V, 19.8 in PBE0-D3(BJ) and 86.0 in r²SCAN-D4. As free-energy barriers, in ωB97M-V, 8 differences between them of over 0.2 eV (0.68 on average) were 29% off, and 100% had the right sign. So ωB97M-V missed our pass mark (tenfold, with differences under 50% off and 85% right in sign). No transition metal's rate was checked, nor the slowing at low pressure. These rates aren't in the simulation.", "TiCl4": {"fastest_at_400_°C": "TiCl4 → TiCl3 + Cl", "log10 of a ceiling on the calculated channels' forward rate per second at 200, 300 and 400 °C": {"ωB97M-V": [-22.1, -15.8, -11.4], "PBE0-D3(BJ)": [-23.9, -17.2, -12.6], "r²SCAN-D4": [-27.6, -20.2, -15.1], "ωB97M(2)": [-24.8, -17.9, -13.2], "CCSD(T)": [-24.4, -17.6, -13.0]}}, "AlH3(N(CH3)3)": {"fastest_at_400_°C": "AlH3(N(CH3)3) → AlH3 + N(CH3)3", "log10 of a ceiling on the calculated channels' forward rate per second at 200, 300 and 400 °C": {"ωB97M-V": [2.3, 4.2, 5.3], "PBE0-D3(BJ)": [2.3, 4.2, 5.3], "r²SCAN-D4": [2.0, 4.1, 5.2], "ωB97M(2)": [2.2, 4.2, 5.3], "CCSD(T)": [2.1, 4.1, 5.3]}}}}, "simulated_growth": {"about": "Simulated every 25 °C. Growth is the metal's atoms a nm² in the last cycle, and counts from 0.15. It's unlimited, as in chemical vapour deposition, if it's over 30 or if a dose of the precursor by itself still deposits over a quarter as much after 200 to 1,900 s of it, on the shared steps, which lack any traps or routes that this cycle's add. That deposit may then still be changing, by tenfold or more. What one reactant deposits otherwise is named at about that share, and etching is a net loss of the metal. Such rates assume an endless supply of gas. Self-limited growth needn't be saturated, since the cycle may clear the residues that stop a reactant by itself. A window is where growth is self-limited, the metal's share of the deposit is within 9 at.% of the film's, the precursor doesn't go on depositing with its residues, and no foreign solid is named. One is named only if it's favoured at the end of every dose (in unlimited growth, of the precursor's), among the elements and the incomplete set of compounds, nearly all binary, that were calculated. The face also has to hold over one atom a nm² of each of its foreign elements, even if only in whole ligands, so a solid may be favoured within a window too. Of several, the one that gains most for each of its atoms is named, though another may be more stable. All four functionals put every checked deposition from a halide, a carbonyl or RuO4 too far uphill, by about half of its enthalpy's mean size, so a lack of growth, or etching, may be false even where they agree.", "doubt": "No calculated solid limits how fast AlH2Cl, AlHCl2 and AlH3 can leave, so that volatility is assumed. TiCl3 leaves as fast as its vapour pressure in the model allows at 175 to 225 °C in rev-vdW-DF2; 200 to 275 °C in r²SCAN+rVV10; 225 to 300 °C in optB88-vdW. That rate is an upper bound, and the pressure can be several powers of ten off, so any etching, onset or end of growth there is unsure. In rev-vdW-DF2 at 225 to 375 °C a dose converts or removes nearly all of the main solid in the one layer within reach, so with a deeper reach it might go on. Near or below the simulated amounts of N*, DFT's layers rebuild the face or react, so their saturation is unsure, and a real face may go on reacting.", "rev-vdW-DF2": {"outcomes": {"50 to 100 °C": "the cycles deposit an excess of the co-reactant's metal; the co-reactant by itself, from the clean face, goes on depositing its own metal", "125 to 200 °C": "the cycles deposit an excess of the co-reactant's metal, off the film's composition; the co-reactant by itself, from the clean face, goes on depositing its own metal", "225 to 250 °C": "the cycles deposit an excess of the co-reactant's metal, off the film's composition; a dose converts or removes nearly all of the main solid within reach, so the amounts may depend on that assumed depth; the co-reactant by itself, from the clean face, goes on depositing its own metal", "275 to 350 °C": "the cycles deposit an excess of the co-reactant's metal, off the film's composition, with solid AlN favoured; a dose converts or removes nearly all of the main solid within reach, so the amounts may depend on that assumed depth; the co-reactant by itself, from the clean face, goes on depositing its own metal", "375 °C": "the cycles deposit an excess of the co-reactant's metal, with solid TiN favoured; a dose converts or removes nearly all of the main solid within reach, so the amounts may depend on that assumed depth; the co-reactant by itself, from the clean face, goes on depositing its own metal", "400 to 425 °C": "the cycles deposit an excess of the co-reactant's metal; the co-reactant by itself, from the clean face, goes on depositing its own metal", "450 to 650 °C": "the cycles deposit an excess of the co-reactant's metal; a dose converts or removes nearly all of the main solid within reach, so the amounts may depend on that assumed depth; the co-reactant by itself, from the clean face, goes on depositing its own metal"}, "°C": [100, 150, 200, 250, 300, 350, 400], "Ti in a cycle": [0.083, 1.2, 3.0, 8.6, 9.4, 4.6, 0], "Al in a cycle": [400000, 6600000, 13000000, 12000000, 73000, 1300, 24000], "Ti from the precursor alone": [0, 0, -0.073, "etches all within reach", "etches all within reach", "etches all within reach", "etches all within reach"], "atoms from AlH3(N(CH3)3) alone, in one dose after a long exposure of the clean face": [700000, 7500000, 13000000, 12000000, 110, 1900, 25000], "still_changing_in_the_last_cycle": "300 to 400 °C"}, "r²SCAN+rVV10": {"outcomes": {"50 to 125 °C": "the cycles deposit an excess of the co-reactant's metal; the co-reactant by itself, from the clean face, goes on depositing its own metal", "150 to 200 °C": "the cycles deposit an excess of the co-reactant's metal, off the film's composition; the co-reactant by itself, from the clean face, goes on depositing its own metal", "225 to 250 °C": "the cycles deposit an excess of the co-reactant's metal, off the film's composition; a dose converts or removes nearly all of the main solid within reach, so the amounts may depend on that assumed depth; the co-reactant by itself, from the clean face, goes on depositing its own metal", "275 °C": "the cycles deposit an excess of the co-reactant's metal, off the film's composition, with solid AlN favoured; a dose converts or removes nearly all of the main solid within reach, so the amounts may depend on that assumed depth; the co-reactant by itself, from the clean face, goes on depositing its own metal", "300 to 325 °C": "the cycles deposit an excess of the co-reactant's metal, off the film's composition, with solid TiN favoured; a dose converts or removes nearly all of the main solid within reach, so the amounts may depend on that assumed depth; the co-reactant by itself, from the clean face, goes on depositing its own metal", "350 to 375 °C": "the cycles deposit an excess of the co-reactant's metal; the co-reactant by itself, from the clean face, goes on depositing its own metal", "400 to 650 °C": "the cycles deposit an excess of the co-reactant's metal; a dose converts or removes nearly all of the main solid within reach, so the amounts may depend on that assumed depth; the co-reactant by itself, from the clean face, goes on depositing its own metal"}, "°C": [100, 150, 200, 250, 300, 350, 400], "Ti in a cycle": [0.0062, 0.55, 3.2, 7.6, 1.3, 0, 0], "Al in a cycle": [22000, 250000, 3000000, 12000000, 380000, 270, 360], "Ti from the precursor alone": [0, 0, -0.12, "etches all within reach", "etches all within reach", "etches all within reach", "etches all within reach"], "atoms from AlH3(N(CH3)3) alone, in one dose after a long exposure of the clean face": [23000, 360000, 3200000, 670, 92, 150, 540], "still_changing_in_the_last_cycle": "300 to 375 and 425 °C"}, "optB88-vdW": {"outcomes": {"50 to 100 °C": "the cycles deposit an excess of the co-reactant's metal; the co-reactant by itself, from the clean face, goes on depositing its own metal", "125 to 175 °C": "the cycles deposit an excess of the co-reactant's metal, off the film's composition; the co-reactant by itself, from the clean face, goes on depositing its own metal", "200 to 225 °C": "the cycles deposit an excess of the co-reactant's metal, off the film's composition; a dose converts or removes nearly all of the main solid within reach, so the amounts may depend on that assumed depth; the co-reactant by itself, from the clean face, goes on depositing its own metal", "250 to 325 °C": "the cycles deposit an excess of the co-reactant's metal, off the film's composition, with solid AlN favoured; a dose converts or removes nearly all of the main solid within reach, so the amounts may depend on that assumed depth; the co-reactant by itself, from the clean face, goes on depositing its own metal", "350 °C": "the cycles deposit an excess of the co-reactant's metal, off the film's composition, with solid TiN favoured; a dose converts or removes nearly all of the main solid within reach, so the amounts may depend on that assumed depth; the co-reactant by itself, from the clean face, goes on depositing its own metal", "375 to 400 °C": "the cycles deposit an excess of the co-reactant's metal; the co-reactant by itself, from the clean face, goes on depositing its own metal", "425 to 650 °C": "the cycles deposit an excess of the co-reactant's metal; a dose converts or removes nearly all of the main solid within reach, so the amounts may depend on that assumed depth; the co-reactant by itself, from the clean face, goes on depositing its own metal"}, "°C": [100, 150, 200, 250, 300, 350, 400], "Ti in a cycle": [0.14, 1.5, 7.5, 10, 9.5, 0.17, 0], "Al in a cycle": [270000, 5200000, 13000000, 12000000, 7800, 690, 410], "Ti from the precursor alone": [0, 0, -0.0094, "etches all within reach", "etches all within reach", "etches all within reach", "etches all within reach"], "atoms from AlH3(N(CH3)3) alone, in one dose after a long exposure of the clean face": [490000, 5500000, 13000000, 320000, 74, 40, 430], "still_changing_in_the_last_cycle": "300 to 400 and 450 to 475 °C"}, "RPBE": {"outcomes": {"50 to 100 °C": "the cycles deposit an excess of the co-reactant's metal; the co-reactant by itself, from the clean face, goes on depositing its own metal", "125 °C": "the cycles deposit an excess of the co-reactant's metal, off the film's composition; the co-reactant by itself, from the clean face, goes on depositing its own metal", "150 to 175 °C": "the cycles deposit an excess of the co-reactant's metal, off the film's composition; a dose converts or removes nearly all of the main solid within reach, so the amounts may depend on that assumed depth; the co-reactant by itself, from the clean face, goes on depositing its own metal", "200 to 650 °C": "the cycles deposit an excess of the co-reactant's metal; a dose converts or removes nearly all of the main solid within reach, so the amounts may depend on that assumed depth; the co-reactant by itself, from the clean face, goes on depositing its own metal"}, "°C": [100, 150, 200, 250, 300, 350, 400], "Ti in a cycle": [0.12, 2.1, 0, 0, 0, 0, 0], "Al in a cycle": [320000, 1000000, 1700000, 1900000, 1600000, 1100000, 720000], "Ti from the precursor alone": [-0.025, "etches all within reach", "etches all within reach", "etches all within reach", "etches all within reach", "etches all within reach", "etches all within reach"], "atoms from AlH3(N(CH3)3) alone, in one dose after a long exposure of the clean face": [320000, 1000000, 1700000, 1900000, 1600000, 1100000, 720000]}, "rev-vdW-DF2, if every adsorbate crowds every other": {"50 to 125 °C": "the cycles deposit an excess of the co-reactant's metal; the co-reactant by itself, from the clean face, goes on depositing its own metal", "150 to 200 °C": "the cycles deposit an excess of the co-reactant's metal, off the film's composition; the co-reactant by itself, from the clean face, goes on depositing its own metal", "225 to 350 °C": "the cycles deposit an excess of the co-reactant's metal, off the film's composition; a dose converts or removes nearly all of the main solid within reach, so the amounts may depend on that assumed depth; the co-reactant by itself, from the clean face, goes on depositing its own metal", "375 °C": "the cycles deposit an excess of the co-reactant's metal; a dose converts or removes nearly all of the main solid within reach, so the amounts may depend on that assumed depth; the co-reactant by itself, from the clean face, goes on depositing its own metal", "400 to 425 °C": "the cycles deposit an excess of the co-reactant's metal; the co-reactant by itself, from the clean face, goes on depositing its own metal", "450 to 650 °C": "the cycles deposit an excess of the co-reactant's metal; a dose converts or removes nearly all of the main solid within reach, so the amounts may depend on that assumed depth; the co-reactant by itself, from the clean face, goes on depositing its own metal"}, "rev-vdW-DF2, if a metal atom can join or leave the film with one halogen, as at a kink": {"50 to 100 °C": "the cycles deposit an excess of the co-reactant's metal, off the film's composition; the co-reactant by itself, from the clean face, goes on depositing its own metal", "125 to 200 °C": "the cycles deposit an excess of the co-reactant's metal, off the film's composition; a dose converts or removes nearly all of the main solid within reach, so the amounts may depend on that assumed depth; the co-reactant by itself, from the clean face, goes on depositing its own metal", "225 to 350 °C": "the cycles deposit an excess of the co-reactant's metal, off the film's composition, with solid AlN favoured; a dose converts or removes nearly all of the main solid within reach, so the amounts may depend on that assumed depth; the co-reactant by itself, from the clean face, goes on depositing its own metal", "375 °C": "the cycles deposit an excess of the co-reactant's metal, with solid TiN favoured; a dose converts or removes nearly all of the main solid within reach, so the amounts may depend on that assumed depth; the co-reactant by itself, from the clean face, goes on depositing its own metal", "400 to 650 °C": "the cycles deposit an excess of the co-reactant's metal; a dose converts or removes nearly all of the main solid within reach, so the amounts may depend on that assumed depth; the co-reactant by itself, from the clean face, goes on depositing its own metal"}}, "one_simulated_cycle": {"about": "Cycle 5 of rev-vdW-DF2's simulation at 125 °C, on each nm². Only the largest amounts are given.", "doses": [{"dose": "TiCl4", "gases_given_off_less_taken_up": {"TiCl4(g)": -1.2, "H2(g)": 0.16}, "left_after_its_purge": {"Al*": 7.5, "AlCl2*": 3.6, "TiCl2*": 3.2, "AlCl*": 0.53, "TiCl3*": 0.17, "TiCl4*": 0.074}, "change_in_solids": {"Al(s)": -3.2, "Al3Ti(s)": 0.53}}, {"dose": "AlH3(N(CH3)3)", "gases_given_off_less_taken_up": {"H2(g)": 2700000, "N(CH3)3(g)": 1800000, "AlH3(N(CH3)3)(g)": -1800000, "AlH2Cl(g)": 1.4, "TiCl4(g)": 0.67, "AlHCl2(g)": 0.39, "AlH3(g)": 0.23}, "left_after_its_purge": {"Al*": 7.6, "TiCl2*": 2.1, "AlCl2*": 1.5, "AlCl*": 0.95, "TiHCl3*": 0.32, "TiCl3*": 0.17}, "change_in_solids": {"Al(s)": 1800000}}]}, "simulated_window_up_to_400_°C": {"rev-vdW-DF2": "none", "r²SCAN+rVV10": "none", "optB88-vdW": "none", "RPBE": "none", "agreement": "No functional has one.", "rev-vdW-DF2, if every adsorbate crowds every other": "none", "rev-vdW-DF2, if a metal atom can join or leave the film with one halogen, as at a kink": "none"}}